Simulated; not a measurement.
{"case": "P in place of Ge or Si at the interface of Ti₅Si₃(0001) on Si₀.₅Ge₀.₅(111)", "method": "The results below are calculated by density functional theory, and not measured. Each follows the name of its functional. The learned potential PET-MAD relaxed 343 starting structures. From its lowest and displacements of the best, r²SCAN in our DFT code (PAW, 500 eV, Gaussian smearing of 0.1 eV) relaxed 22 to 0.02 eV/Å on a shifted 3×3 k-mesh, and gave the listed sites' values on 6×6. The slab has a dipole correction. Its two ends are held, at the distance that PET-MAD's relaxation or else the clean cell gave, unless r²SCAN's stress across it was over 0.3 GPa and so reset that. HSE06, also in our DFT code, ran on the whole cell at r²SCAN's structures. Its value is its difference from r²SCAN on 4×4, added to r²SCAN's. Taking that on 3×3 instead moves the energies and shifts that are given by up to 0.01 eV. For 4 of HSE06's sites our DFT code warned that a state with a gap or unpaired electrons might lie lower, which wasn't pursued. Band edges are the bulk crystal's in the same functional, placed in the cell by the potential at its atoms. For the lower density, only each region's lowest site, and any undistorted rival of a distorted one, were relaxed again by r²SCAN in a wider cell, with spin where they had it and values on 3×3. The meshes leave a change of under about 0.03 eV between the densities unresolved. A site has spin only where a moment is given. Nothing has spin–orbit coupling.", "check_against_measurements": "This method failed its check against measurements: r²SCAN missed 14 segregation and partition energies at silicides and germanides by 0.46 eV (root mean square), against 0.28 eV for guessing zero, though nearly all of those rest on one study each and about half weren't at equilibrium. Its shifts at the lowest site missed 22 measured changes in the effective barrier, mostly at unknown densities of dopant, by 0.26 eV, against 0.29 eV for guessing no change, and had the right sign for only 11 of the 15 that were 0.1 eV or more. No measurement tested the segregation energy from the semiconductor's interior, which site is lowest, the barriers themselves, or any value in HSE06 or at the lower density.", "numerical_checks": "In 24 cases at contacts, r²SCAN single points in VASP came within 0.08 eV of our DFT code's for one segregation energy each and any shift, and a finer k-mesh moved those by up to 0.04 eV. A longer search found no lower site for that energy but for a form of Se in Si that only a dense sheet can take. A slab thinner by a fifth moved four dopants' energies at one contact by up to 0.07 eV from the semiconductor's interior and 0.13 eV from the metal's.", "limits": "This is one ordered interface at 0 K, with one dopant atom in each cell. It has no steps, dislocations, vacancies, clusters or second phases, which can dominate a real sample, and nothing tests whether so much of the dopant would dissolve.", "interface": "Calculated figures here are r²SCAN's, unless another method is named. Ti₅Si₃ (Mn₅Si₃ type, space group P6_3/mcm, with a = 7.45 and c = 5.11 Å before straining) is laid with its (0001) face on Si₀.₅Ge₀.₅(111), and its [−1 0 1 0] direction along the semiconductor's [1 1 −2]. The semiconductor has r²SCAN's own lattice, and the contact is strained to fit it, by +5.4% both along that direction and across it. That leaves it under a mean tension of 11.2 GPa, which a relaxed film lacks. That stress lowers a dopant's energy inside the contact by about 0.35 eV for each 5 Å³ that it adds, and does the opposite for one that shrinks the crystal. This orientation was picked because it fits a small cell, and needn't be the one in which a real film grows. The SiGe is an ordered stand-in for the random alloy, in which every atom has two Si and two Ge neighbours. The Si₀.₅Ge₀.₅ ends in a plane of 2 Ge and 1 Si (a whole one has 4). The next plane has 3 Ti and 3 Si, and the one over it 2 Ti and 1 Si. At the interface, 1 Si lies off the contact's own sites, and is counted with it. The bonds from the semiconductor to the contact, up to 1.2 times the sum of the covalent radii, are 7 Ge–Ti of 2.62 to 3.10 Å, 5 Si–Ti of 2.62 to 2.94 Å, 3 Ge–Si of 2.55 to 2.77 Å and 1 Si–Si of 2.38 Å. The slab has 30 Å of the semiconductor under 15 Å of the contact. The contact's far face is held on the strained crystal's sites, and is bare. The clean slab is calculated without spin, though r²SCAN would give the contact moments of up to 0.6 μB an atom. Hydrogen closes every bond of the semiconductor's far face. The learned potential PET-MAD searched over where each crystal ends and how the two lie, with single atoms of Ti and Si added or removed, and r²SCAN relaxed 9 of its lowest structures. The lowest that stayed abrupt was taken. Short anneals with that potential then found no lower arrangement of the same atoms. The search may have missed a lower structure, and kept only abrupt ones, so any mixing or further reaction of the two crystals is left out. The structure wasn't compared with a measured one.", "definitions": "The segregation energy is that of the cell with P on the lowest site found at the interface, less that with it on the lowest found in one side's interior, both in place of Ge or Si. It is negative where the dopant prefers the interface, which reaches from about 4.2 Å under the boundary to 4.1 Å over it. The boundary is the height at which Si₀.₅Ge₀.₅, below, meets Ti₅Si₃. The energies in sites count from that lowest site at the interface. Every cell is neutral and has one dopant, so in an interior too the dopants form a sheet. Its carriers can pass to the other side, 1 to 2 nm away, so that reference isn't a bulk crystal's at a set Fermi level. The shift is the doped cell's barrier for electrons less the clean cell's, from the electrostatic potential at the deep atoms of each side, so that it includes any band bending in the first 1 to 2 nm. The barrier for holes changes by as much the other way. A barrier lies between the Fermi level and a band edge of bulk Si₀.₅Ge₀.₅, and is negative where the Fermi level is in that band. P was also tried in place of Ti or as an interstitial, with DFT only where the potential put that near the lowest. Sites that replace different atoms are compared at the chemical potentials that the crystals Si, Ge and Ti₅Si₃ set.", "warnings": ["In r²SCAN the fit leaves Ti₅Si₃ under a mean tension of 11.2 GPa, which can move a misfitting dopant's energy there by tenths of an eV from a relaxed film's.", "Some of these results are doubtful; see the notes after them."], "dopant_density_in_1e14_per_cm2": 1.88, "segregation_energy_eV": {"from the interior of Si₀.₅Ge₀.₅": {"r2SCAN": -2.12, "HSE06": -2.16}, "from the interior of Ti₅Si₃": {"r2SCAN": -0.76, "HSE06": -0.78}}, "electron_barrier_shift_eV": {"r2SCAN": -0.03, "HSE06": -0.04}, "lowest_site_at_the_interface": {"relaxed_in": "r2SCAN", "place": "the second atomic layer of Ti₅Si₃", "sort": "in place of Si", "height_over_the_boundary_A": 2.1, "neighbours": "6 Ti at 2.40 to 2.51 Å", "replaces_atom": 105}, "partition_energy_eV": {"inside Ti₅Si₃ less inside Si₀.₅Ge₀.₅": {"r2SCAN": -1.36, "HSE06": -1.38}}, "barriers_eV": {"r2SCAN": {"clean": {"for electrons": 0.47, "for holes": 0.13}, "doped": {"for electrons": 0.44, "for holes": 0.16}}, "HSE06": {"clean": {"for electrons": 0.62, "for holes": 0.3}, "doped": {"for electrons": 0.58, "for holes": 0.34}}}, "at_a_lower_density_in_r2SCAN": {"dopant_density_in_1e14_per_cm2": 0.63, "segregation_energy_eV": {"from the interior of Si₀.₅Ge₀.₅": -1.98, "from the interior of Ti₅Si₃": -0.74}, "electron_barrier_shift_eV": -0.01, "neighbours_at_the_interface": "6 Ti at 2.40 to 2.52 Å"}, "over_all_sorts_of_site_in_r2SCAN": {"lowest_sort": {"at the interface": "in place of Si", "inside Si₀.₅Ge₀.₅": "in place of Ge", "inside Ti₅Si₃": "as an interstitial"}, "segregation_energy_eV": {"from the interior of Si₀.₅Ge₀.₅": -2.12, "from the interior of Ti₅Si₃": 1.49}, "electron_barrier_shift_eV": -0.03}, "sites": [{"relaxed_in": "r2SCAN", "place": "the interior of Si₀.₅Ge₀.₅", "sort": "in place of Ge", "height_over_the_boundary_A": -16.7, "neighbours": "2 Si at 2.36 to 2.37 Å and 2 Ge at 2.41 to 2.45 Å", "replaces_atom": 34, "counts_as_the_interface": false, "energy_eV": {"r2SCAN": 2.12, "HSE06": 2.16}, "raises_the_upper_ends_levels_against_the_lowers_by_eV": {"r2SCAN": 0.56}}, {"relaxed_in": "r2SCAN", "place": "the interior of Si₀.₅Ge₀.₅", "sort": "in place of Si", "height_over_the_boundary_A": -14.3, "neighbours": "2 Si at 2.33 to 2.35 Å and 2 Ge at 2.45 Å", "replaces_atom": 57, "counts_as_the_interface": false, "energy_eV": {"r2SCAN": 2.14}, "raises_the_upper_ends_levels_against_the_lowers_by_eV": {"r2SCAN": 0.55}}, {"relaxed_in": "r2SCAN", "place": "the sixth atomic layer of Si₀.₅Ge₀.₅", "sort": "in place of Si", "height_over_the_boundary_A": -7.9, "neighbours": "2 Si at 2.33 to 2.36 Å and 2 Ge at 2.43 to 2.45 Å", "replaces_atom": 65, "counts_as_the_interface": false, "energy_eV": {"r2SCAN": 1.97}, "raises_the_upper_ends_levels_against_the_lowers_by_eV": {"r2SCAN": 0.49}}, {"relaxed_in": "r2SCAN", "place": "the third atomic layer of Si₀.₅Ge₀.₅", "sort": "in place of Ge", "height_over_the_boundary_A": -3.9, "neighbours": "2 Si at 2.34 to 2.37 Å and 2 Ge at 2.41 to 2.73 Å", "replaces_atom": 77, "counts_as_the_interface": true, "energy_eV": {"r2SCAN": 1.52, "HSE06": 1.49}, "electron_barrier_shift_eV": {"r2SCAN": -0.29, "HSE06": -0.36}}, {"relaxed_in": "r2SCAN", "place": "the first atomic layer of Si₀.₅Ge₀.₅", "sort": "in place of Ge", "height_over_the_boundary_A": -1.0, "neighbours": "3 Si at 2.35 to 2.64 Å, 2 Ti at 2.50 to 2.70 Å and 1 Ge at 2.57 Å", "replaces_atom": 81, "counts_as_the_interface": true, "energy_eV": {"r2SCAN": 1.29}, "electron_barrier_shift_eV": {"r2SCAN": -0.02}}, {"relaxed_in": "r2SCAN", "place": "the first atomic layer of Ti₅Si₃", "sort": "in place of Si", "height_over_the_boundary_A": 1.2, "neighbours": "6 Ti at 2.50 to 2.85 Å, 1 Si at 2.67 Å and 1 Ge at 2.78 Å", "replaces_atom": 92, "counts_as_the_interface": true, "energy_eV": {"r2SCAN": 0.75}, "electron_barrier_shift_eV": {"r2SCAN": 0.02}}, {"relaxed_in": "r2SCAN", "place": "the first atomic layer of Ti₅Si₃", "sort": "in place of Si", "height_over_the_boundary_A": 1.4, "neighbours": "6 Ti at 2.45 to 2.69 Å and 1 Si at 2.61 Å", "replaces_atom": 93, "counts_as_the_interface": true, "energy_eV": {"r2SCAN": 0.65}, "electron_barrier_shift_eV": {"r2SCAN": 0.05}}, {"relaxed_in": "r2SCAN", "place": "the second atomic layer of Ti₅Si₃", "sort": "in place of Si", "height_over_the_boundary_A": 2.1, "neighbours": "6 Ti at 2.40 to 2.51 Å", "replaces_atom": 105, "counts_as_the_interface": true, "energy_eV": {"r2SCAN": 0.0, "HSE06": 0.0}, "electron_barrier_shift_eV": {"r2SCAN": -0.03, "HSE06": -0.04}}, {"relaxed_in": "r2SCAN", "place": "the third atomic layer of Ti₅Si₃", "sort": "in place of Si", "height_over_the_boundary_A": 3.4, "neighbours": "9 Ti at 2.65 to 2.76 Å", "replaces_atom": 94, "counts_as_the_interface": true, "energy_eV": {"r2SCAN": 0.82}, "electron_barrier_shift_eV": {"r2SCAN": 0.04}}, {"relaxed_in": "r2SCAN", "place": "the interior of Ti₅Si₃", "sort": "as an interstitial", "height_over_the_boundary_A": 7.2, "neighbours": "6 Ti at 2.42 to 2.43 Å", "counts_as_the_interface": false, "energy_eV": {"r2SCAN": -1.49}}, {"relaxed_in": "r2SCAN", "place": "the interior of Ti₅Si₃", "sort": "in place of Si", "height_over_the_boundary_A": 8.5, "neighbours": "9 Ti at 2.64 to 2.82 Å", "replaces_atom": 113, "counts_as_the_interface": false, "energy_eV": {"r2SCAN": 0.76, "HSE06": 0.78}}, {"relaxed_in": "r2SCAN", "place": "the interior of Ti₅Si₃", "sort": "as an interstitial", "height_over_the_boundary_A": 9.7, "neighbours": "6 Ti at 2.42 to 2.43 Å", "counts_as_the_interface": false, "energy_eV": {"r2SCAN": -1.41}}], "change_in_an_electrons_potential_energy": {"about": "In r²SCAN, with the dopant on that lowest site: the median over the other atoms in slices of 4 Å, against the deep atoms of Si₀.₅Ge₀.₅.", "height_over_the_boundary_A": [-30, -27, -23, -18, -14, -11, -6, -2, 2, 6, 10, 14], "eV": [0.0, 0.0, 0.0, 0.0, 0.0, 0.0, 0.0, -0.01, -0.01, 0.03, 0.03, 0.02]}, "structures": {"about": "Cartesian positions in Å, both relaxed in r²SCAN. The doped one has the lowest site at the interface, and began from PET-MAD's relaxed structure. Atoms count from 1.", "cell": [[3.9236, 6.7959, 0.0], [-7.8472, 0.0, 0.0], [0.0, 0.0, 60.7639]], "boundary_z": 38.28, "held_atoms": [1, 2, 3, 4, 13, 14, 15, 16, 25, 26, 27, 28, 131, 132, 133, 134, 135, 136, 137, 138], "clean": ["Si -3.925 4.602 8.063", "Ge -1.963 3.435 8.769", "Ge -1.963 1.110 8.037", "Si -0.001 0.017 8.863", "Si 0.001 0.054 11.219", "Ge -1.961 5.701 11.991", "Ge -1.964 3.386 11.210", "Si -0.003 2.272 12.037", "Si 0.000 2.311 14.403", "Ge -5.886 1.172 15.193", "Ge -1.965 5.651 14.429", "Si -0.003 4.526 15.238", "Si -0.001 4.602 8.062", "Ge 1.960 3.435 8.769", "Ge -5.887 1.110 8.037", "Si -3.925 0.017 8.862", "Si -3.923 0.054 11.218", "Ge 1.962 5.701 11.991", "Ge -5.888 3.386 11.210", "Si -3.927 2.272 12.035", "Si -3.924 2.310 14.402", "Ge -1.963 1.172 15.194", "Ge 1.958 5.651 14.429", "Si -3.927 4.526 15.235", "H -3.925 4.667 6.569", "H -1.963 1.046 6.500", "H -0.001 4.667 6.569", "H -5.888 1.046 6.500", "Si -0.001 4.568 17.606", "Ge 1.962 3.433 18.399", "Ge -5.889 1.119 17.632", "Si -0.004 6.786 18.439", "Si -3.925 0.032 20.810", "Ge 1.962 5.694 21.603", "Ge -5.888 3.380 20.836", "Si -3.928 2.251 21.643", "Si -3.925 2.294 24.014", "Ge -1.960 1.160 24.802", "Ge 1.960 5.640 24.041", "Si -3.930 4.511 24.857", "Si -3.928 4.553 27.234", "Ge -1.956 3.418 28.010", "Ge -1.960 1.107 27.238", "Si -3.928 6.778 28.063", "Si 0.001 0.027 30.443", "Ge -1.943 5.681 31.192", "Ge -1.951 3.361 30.449", "Si -0.014 2.236 31.330", "Si -3.924 4.567 17.602", "Ge -1.964 3.433 18.399", "Ge -1.966 1.119 17.632", "Si -3.928 6.785 18.433", "Si -0.001 0.031 20.802", "Ge -1.966 5.693 21.603", "Ge -1.967 3.380 20.836", "Si -0.005 2.250 21.631", "Si -0.002 2.292 23.998", "Ge -5.892 1.159 24.799", "Ge -1.970 5.639 24.042", "Si -0.005 4.508 24.833", "Si -0.001 4.550 27.199", "Ge 1.948 3.412 28.014", "Ge -5.897 1.105 27.233", "Si -0.007 6.773 28.014", "Si -3.925 0.025 30.373", "Ge 1.943 5.676 31.170", "Ge -5.909 3.349 30.455", "Si -3.924 2.236 31.218", "Si -0.021 2.264 33.738", "Ge -5.853 1.143 34.424", "Ge -1.909 5.637 33.627", "Si 0.007 4.500 34.562", "Si 0.105 4.795 36.967", "Ge -5.733 3.351 37.549", "Ge -5.653 0.936 36.883", "Si -3.915 2.264 33.576", "Ge -2.017 1.100 34.472", "Ge 1.905 5.627 33.595", "Si -3.932 4.529 34.270", "Si -3.913 4.677 36.593", "Ge -1.986 3.378 37.223", "Ge -2.347 0.851 36.961", "Si -0.076 0.141 37.522", "Ti -5.255 2.636 40.262", "Ti -1.227 0.363 40.229", "Ti -0.185 6.680 38.833", "Ti -3.491 4.781 39.179", "Ti -2.377 6.594 41.858", "Ti -2.340 3.151 41.785", "Ti 0.672 4.854 41.817", "Si -6.628 0.625 39.458", "Si -2.849 2.185 39.390", "Si 1.766 4.957 39.509", "Si 0.238 2.172 41.691", "Si -3.673 0.791 41.615", "Si -4.486 4.864 41.666", "Ti -1.328 0.348 42.931", "Ti -5.258 2.598 42.937", "Ti -0.344 3.162 44.219", "Ti -0.332 6.615 44.209", "Ti -3.324 4.878 44.217", "Si -6.806 0.755 44.251", "Si -2.872 2.215 44.225", "Si 1.743 4.875 44.243", "Si -1.313 4.951 40.336", "Ti -0.216 3.097 39.137", "Ti -5.260 2.613 45.488", "Ti -1.337 0.346 45.482", "Ti -2.333 6.601 46.741", "Ti -2.334 3.150 46.738", "Ti 0.657 4.875 46.744", "Si 0.196 2.221 46.737", "Si -3.729 0.731 46.738", "Si -4.404 4.877 46.739", "Ti -1.334 0.346 47.997", "Ti -5.255 2.608 50.495", "Ti -5.261 2.609 47.998", "Ti -1.335 0.343 50.497", "Ti -0.341 3.158 49.259", "Ti -0.341 6.595 49.258", "Ti -3.322 4.875 49.257", "Ti -2.324 6.590 51.761", "Ti -2.325 3.153 51.758", "Ti 0.651 4.871 51.759", "Si -6.793 0.735 49.250", "Si -2.866 2.221 49.243", "Si 1.731 4.875 49.248", "Si 0.204 2.212 51.788", "Si -3.722 0.736 51.789", "Si -4.403 4.874 51.788", "Ti -1.332 0.343 53.008", "Ti -5.255 2.608 53.008", "Ti -0.336 3.149 54.264", "Ti -0.336 6.598 54.264", "Ti -3.323 4.874 54.264", "Si -6.786 0.730 54.264", "Si -2.863 2.222 54.264", "Si 1.730 4.874 54.264"], "doped": ["Si -3.925 4.602 8.093", "Ge -1.963 3.435 8.800", "Ge -1.963 1.110 8.068", "Si -0.001 0.017 8.894", "Si -0.002 0.052 11.250", "Ge -1.964 5.699 12.023", "Ge -1.967 3.384 11.241", "Si -0.006 2.270 12.069", "Si -0.005 2.307 14.436", "Ge -5.891 1.168 15.226", "Ge -1.970 5.647 14.461", "Si -0.009 4.522 15.270", "Si -0.001 4.602 8.093", "Ge 1.960 3.435 8.800", "Ge -5.887 1.110 8.068", "Si -3.925 0.017 8.893", "Si -3.926 0.052 11.249", "Ge 1.959 5.699 12.023", "Ge -5.891 3.384 11.241", "Si -3.930 2.270 12.067", "Si -3.929 2.306 14.434", "Ge -1.968 1.168 15.226", "Ge 1.953 5.647 14.461", "Si -3.933 4.522 15.268", "H -3.925 4.667 6.600", "H -1.963 1.046 6.531", "H -0.001 4.667 6.599", "H -5.888 1.046 6.531", "Si -0.009 4.562 17.639", "Ge 1.953 3.427 18.433", "Ge -5.897 1.113 17.665", "Si -0.013 6.780 18.472", "Si -3.936 0.024 20.844", "Ge 1.950 5.686 21.638", "Ge -5.900 3.372 20.870", "Si -3.940 2.243 21.677", "Si -3.939 2.284 24.049", "Ge -1.974 1.150 24.836", "Ge 1.946 5.630 24.076", "Si -3.944 4.501 24.893", "Si -3.945 4.540 27.271", "Ge -1.973 3.404 28.048", "Ge -1.978 1.095 27.272", "Si -3.946 6.766 28.099", "Si -0.021 0.015 30.479", "Ge -1.964 5.667 31.223", "Ge -1.971 3.345 30.487", "Si -0.034 2.221 31.372", "Si -3.932 4.561 17.636", "Ge -1.972 3.427 18.432", "Ge -1.975 1.113 17.665", "Si -3.936 6.779 18.467", "Si -0.012 0.023 20.836", "Ge -1.977 5.685 21.638", "Ge -1.979 3.372 20.869", "Si -0.017 2.241 21.666", "Si -0.016 2.282 24.033", "Ge -5.906 1.149 24.834", "Ge -1.984 5.629 24.076", "Si -0.020 4.498 24.868", "Si -0.019 4.539 27.236", "Ge 1.930 3.400 28.050", "Ge -5.915 1.093 27.268", "Si -0.024 6.762 28.050", "Si -3.945 0.012 30.408", "Ge 1.922 5.662 31.206", "Ge -5.931 3.336 30.491", "Si -3.947 2.223 31.255", "Si -0.046 2.247 33.782", "Ge -5.876 1.123 34.467", "Ge -1.934 5.624 33.656", "Si -0.020 4.489 34.592", "Si 0.075 4.792 36.996", "Ge -5.766 3.337 37.558", "Ge -5.673 0.906 36.927", "Si -3.942 2.254 33.614", "Ge -2.048 1.087 34.509", "Ge 1.882 5.614 33.631", "Si -3.954 4.519 34.308", "Si -3.936 4.655 36.631", "Ge -2.007 3.351 37.247", "Ge -2.376 0.811 36.998", "Si -0.103 0.125 37.561", "Ti -5.233 2.660 40.282", "Ti -1.249 0.374 40.261", "Ti -0.232 6.637 38.904", "Ti -3.436 4.805 39.219", "Ti -2.341 6.575 41.817", "Ti -2.326 3.161 41.782", "Ti 0.652 4.860 41.806", "Si -6.714 0.771 39.489", "Si -2.875 2.151 39.388", "Si 1.814 4.960 39.520", "Si 0.261 2.153 41.706", "Si -3.658 0.817 41.651", "Si -4.497 4.877 41.688", "Ti -1.322 0.352 42.943", "Ti -5.247 2.610 42.946", "Ti -0.337 3.160 44.218", "Ti -0.327 6.614 44.211", "Ti -3.313 4.878 44.217", "Si -6.793 0.753 44.232", "Si -2.865 2.215 44.224", "Si 1.748 4.878 44.235", "P -1.317 4.917 40.382", "Ti -0.232 3.149 39.178", "Ti -5.255 2.613 45.489", "Ti -1.325 0.346 45.483", "Ti -2.328 6.605 46.739", "Ti -2.329 3.150 46.736", "Ti 0.665 4.877 46.742", "Si 0.201 2.224 46.737", "Si -3.723 0.732 46.737", "Si -4.395 4.878 46.738", "Ti -1.328 0.347 47.998", "Ti -5.252 2.609 50.495", "Ti -5.255 2.610 48.000", "Ti -1.332 0.344 50.496", "Ti -0.336 3.157 49.257", "Ti -0.337 6.597 49.256", "Ti -3.320 4.875 49.256", "Ti -2.322 6.591 51.762", "Ti -2.323 3.154 51.758", "Ti 0.653 4.871 51.759", "Si -6.788 0.736 49.249", "Si -2.861 2.223 49.243", "Si 1.735 4.876 49.248", "Si 0.206 2.212 51.788", "Si -3.720 0.735 51.789", "Si -4.401 4.874 51.788", "Ti -1.332 0.343 53.008", "Ti -5.255 2.608 53.008", "Ti -0.336 3.149 54.264", "Ti -0.336 6.598 54.264", "Ti -3.323 4.874 54.264", "Si -6.786 0.730 54.264", "Si -2.863 2.222 54.264", "Si 1.730 4.874 54.264"]}, "notes_on_the_results": {"warnings": ["In r²SCAN a site about halfway to the interior of Si₀.₅Ge₀.₅ differs from the like site there by −0.15 eV, so that reference depends on its depth or its neighbours.", "Inside Ti₅Si₃, r²SCAN puts P 2.25 eV lower as an interstitial, so the main value from there isn't counted from its lowest site.", "In r²SCAN P lies lower inside Ti₅Si₃ than on any site that was found at the interface."]}, "run_times": ["r²SCAN relaxation in our DFT code, 24 runs (138 to 139 atoms): 268 to 517 s each on 16 vCPUs (AMD EPYC).", "search of the dopant's sites with the learned potential PET-MAD (138 atoms): 431 s on 16 vCPUs (Intel Xeon).", "r²SCAN single point in our DFT code, 30 runs (2 to 139 atoms): 5 to 593 s each on 16 vCPUs (AMD EPYC).", "HSE06 single point in our DFT code, 5 runs (138 atoms): 422 to 562 s each on 60 vCPUs (AMD EPYC, Intel Xeon).", "HSE06 single point in our DFT code, 5 runs (138 atoms): 275 to 388 s each on 32 vCPUs (AMD EPYC).", "HSE06 single point in our DFT code, 2 runs (2 atoms): 6 to 7 s each on 16 vCPUs (AMD EPYC).", "r²SCAN relaxation in our DFT code, 3 runs (414 atoms): 837 to 1,196 s each on 32 vCPUs (AMD EPYC).", "r²SCAN single point in our DFT code, 4 runs (414 atoms): 422 to 614 s each on 60 vCPUs (Intel Xeon).", "run in our DFT code that needed a larger machine (414 atoms): 1,459 s on 32 vCPUs (AMD EPYC).", "r²SCAN relaxation in our DFT code (414 atoms): 938 s on 60 vCPUs (Intel Xeon).", "r²SCAN band edges of a bulk crystal in our DFT code, 2 runs (4 atoms): 8 to 9 s each on 16 vCPUs (AMD EPYC).", "HSE06 band edges of a bulk crystal in our DFT code (4 atoms): 20 s on 16 vCPUs (AMD EPYC)."]}